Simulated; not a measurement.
{"formula": "C8H5N4NaO4", "space_group": "P-1", "property": "electric field gradients and quadrupole couplings", "method": {"name": "r²SCAN+rVV10", "program": "dft", "known_error": "In our tests on 74 crystals, 83 quadrupole couplings of various elements lay typically 10% from the measured ones, and within 25% four times in five, though small ones can be far off."}, "notes": ["The gradients are for atoms at rest. Vzz is the tensor's principal value of largest size. A coupling is the size of eQVzz/h, for the isotope's tabulated quadrupole moment Q (Stone, IAEA, INDC(NDS)-0833, 2021). A site's number counts its element's sites in the structure's order.", "Our tests had no ²H, and no ¹⁴N in a molecule. Where water or a CH₃, NH₃ or NH₄ group turns, a measured coupling is an average, and can be far smaller.", "The remaining notes are on the crystal's structure and ground state.", "The gap in r²SCAN+rVV10 is typically 20 to 30% too narrow, by our tests."], "caution": "Some of these results are doubtful; see the notes after them.", "values": {"sites": {"Na1": {"Vzz_1e21_V_per_m2": 0.62, "asymmetry": 0.74, "Vzz_axis": "at 18° to its shortest bond (to O)", "isotope": "23Na", "quadrupole_coupling_size_MHz": 1.56, "highest_NQR_line_MHz": 0.846}, "Na2": {"Vzz_1e21_V_per_m2": 0.79, "asymmetry": 0.88, "Vzz_axis": "at 72° to its shortest bond (to O)", "isotope": "23Na", "quadrupole_coupling_size_MHz": 1.99, "highest_NQR_line_MHz": 1.12}, "C1": {"Vzz_1e21_V_per_m2": 2.66, "asymmetry": 0.32}, "C2": {"Vzz_1e21_V_per_m2": -3.29, "asymmetry": 0.05}, "C3": {"Vzz_1e21_V_per_m2": -1.8, "asymmetry": 0.91}, "C4": {"Vzz_1e21_V_per_m2": 3.4, "asymmetry": 0.49}, "C5": {"Vzz_1e21_V_per_m2": -1.39, "asymmetry": 0.99}, "C6": {"Vzz_1e21_V_per_m2": -3.36, "asymmetry": 0.15}, "C7": {"Vzz_1e21_V_per_m2": -3.17, "asymmetry": 0.04}, "C8": {"Vzz_1e21_V_per_m2": 3.15, "asymmetry": 0.78}, "O1": {"Vzz_1e21_V_per_m2": -15.7, "asymmetry": 0.03, "isotope": "17O", "quadrupole_coupling_size_MHz": 9.75, "highest_NQR_line_MHz": 2.92}, "O2": {"Vzz_1e21_V_per_m2": -13.6, "asymmetry": 0.42, "isotope": "17O", "quadrupole_coupling_size_MHz": 8.42, "highest_NQR_line_MHz": 2.44}, "O3": {"Vzz_1e21_V_per_m2": -14.3, "asymmetry": 0.78, "isotope": "17O", "quadrupole_coupling_size_MHz": 8.87, "highest_NQR_line_MHz": 2.43}, "O4": {"Vzz_1e21_V_per_m2": -14.4, "asymmetry": 0.83, "isotope": "17O", "quadrupole_coupling_size_MHz": 8.92, "highest_NQR_line_MHz": 2.43}, "N1": {"Vzz_1e21_V_per_m2": -7.68, "asymmetry": 0.37, "isotope": "14N", "quadrupole_coupling_size_MHz": 3.8, "highest_NQR_line_MHz": 3.2}, "N2": {"Vzz_1e21_V_per_m2": -6.18, "asymmetry": 0.25, "isotope": "14N", "quadrupole_coupling_size_MHz": 3.06, "highest_NQR_line_MHz": 2.48}, "N3": {"Vzz_1e21_V_per_m2": -6.89, "asymmetry": 0.33, "isotope": "14N", "quadrupole_coupling_size_MHz": 3.41, "highest_NQR_line_MHz": 2.83}, "N4": {"Vzz_1e21_V_per_m2": -7.34, "asymmetry": 0.35, "isotope": "14N", "quadrupole_coupling_size_MHz": 3.63, "highest_NQR_line_MHz": 3.04}, "H1": {"Vzz_1e21_V_per_m2": 2.68, "asymmetry": 0.19, "isotope": "2H", "quadrupole_coupling_size_MHz": 0.185, "highest_NQR_line_MHz": 0.148}, "H2": {"Vzz_1e21_V_per_m2": 3.78, "asymmetry": 0.13, "isotope": "2H", "quadrupole_coupling_size_MHz": 0.261, "highest_NQR_line_MHz": 0.204}, "H3": {"Vzz_1e21_V_per_m2": 3.95, "asymmetry": 0.12, "isotope": "2H", "quadrupole_coupling_size_MHz": 0.273, "highest_NQR_line_MHz": 0.213}, "H4": {"Vzz_1e21_V_per_m2": 4.12, "asymmetry": 0.12, "isotope": "2H", "quadrupole_coupling_size_MHz": 0.284, "highest_NQR_line_MHz": 0.222}, "H5": {"Vzz_1e21_V_per_m2": 3.77, "asymmetry": 0.13, "isotope": "2H", "quadrupole_coupling_size_MHz": 0.261, "highest_NQR_line_MHz": 0.204}}}, "structure": {"cell": {"a": 3.554, "b": 10.099, "c": 14.516, "alpha": 108.26, "beta": 96.14, "gamma": 91.29}, "sites": [["Na", "1a", 0, 0, 0], ["Na", "1b", 0, 0, 0.5], ["C", "2i", 0.0439, 0.4638, 0.2263], ["C", "2i", 0.0668, 0.727, 0.2834], ["C", "2i", 0.1079, 0.5776, 0.7021], ["C", "2i", 0.1357, 0.3588, 0.1329], ["C", "2i", 0.1321, 0.5958, 0.2196], ["C", "2i", 0.1934, 0.7192, 0.713], ["C", "2i", 0.2023, 0.4787, 0.6161], ["C", "2i", 0.2844, 0.5776, 0.1283], ["O", "2i", 0.0823, 0.2328, 0.1076], ["O", "2i", 0.394, 0.6663, 0.0935], ["O", "2i", 0.4705, 0.0512, 0.9034], ["O", "2i", 0.4877, 0.1198, 0.4544], ["N", "2i", 0.0025, 0.8354, 0.3346], ["N", "2i", 0.2862, 0.4345, 0.0806], ["N", "2i", 0.2801, 0.8332, 0.7192], ["N", "2i", 0.2882, 0.3974, 0.5468], ["H", "2i", 0.385, 0.3914, 0.014], ["H", "2i", 0.4207, -0.0166, 0.8382], ["H", "2i", 0.487, 0.8602, 0.1078], ["H", "2i", 0.4997, 0.1049, 0.3856], ["H", "2i", 0.5463, 0.7808, 0.5182]], "relaxed_in": "r²SCAN+rVV10", "starting_structure": "a measured one from the Crystallography Open Database"}, "ground_state": {"method": "r²SCAN+rVV10", "program": "dft", "energy_above_hull_meV_per_atom": 246, "magnetic_order": "none"}, "notes_on_the_results": {"notes": ["Where the asymmetry is near 1, Vzz's sign and axis say little.", "The remaining notes are on the crystal's structure and ground state.", "Its volume ends 6% smaller than in the measured structure from which it began. The calculation leaves out thermal and zero-point expansion."]}, "run_times": {"this_property": ["r²SCAN+rVV10 single point with electric field gradients (44 atoms, 108 k-points): 35 s on 16 vCPUs (AMD EPYC)."]}}